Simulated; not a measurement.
{"formula": "HoPdSn", "space_group": "Pnma", "property": "optical response and colour of a metal", "method": {"name": "r²SCAN", "program": "our DFT code", "known_error": "In our tests on 21 metals, its reflectance near 633 nm missed the measured one by 4 percentage points in the median, but by 19 to 28 in copper, TiN and AuAl₂, and in an earlier test by 38 in VN."}, "notes": ["The spectrum is that of independent particles, without local fields or spin–orbit coupling. The free electrons' damping isn't calculated, but taken as 0.1 eV. The transitions between bands are smeared by 0.1 eV, and their lifetimes, which would smooth peaks and dips, are left out.", "A reflectance is a flat surface's at normal incidence, and the colour is that of its mirror reflection in daylight. They and ε are means over polarisations. The film is free-standing and has that mean ε, and the sunlight is AM1.5G. The sphere is far smaller than the wavelength, and a value for a range is a mean over photon energy.", "The 4f electrons of Ho are held in the core, so every transition from or to them is missing.", "The lowest plasmon is taken as the first energy at which ε₁ rises through zero with an ε₂ under 2, or under 5 if that zero is sharp. The strongest peak of energy loss can lie far higher. Over 8 eV ε₁ often grazes zero, so the plasmon can be many eV wide, and another zero could have counted. Its energy hasn't been tested against measurement.", "The remaining notes are on the crystal's structure and ground state.", "A real form can lie above another if it is made at high pressure or temperature. DFT can also misrank two forms, as r²SCAN puts rutile above anatase, and hcp Co above bcc.", "Ho is calculated as trivalent, with its 4f electrons held in the core, so their moment and levels are left out. Its PAW file is pslibrary's, regenerated with an added f projector that was set by agreement with VASP.", "The ground state's values with spin–orbit coupling are our DFT code's without it, plus the changes that VASP finds in r²SCAN, since our DFT code can't add it with our PAW files that hold 4f electrons in the core."], "structure": {"cell": {"a": 7.153, "b": 4.606, "c": 7.899}, "sites": [["Ho", "4c", -0.0093, 0.25, 0.2077], ["Pd", "4c", 0.2035, 0.25, 0.5829], ["Sn", "4c", 0.3032, 0.25, 0.9117]], "relaxed_in": "r²SCAN", "starting_structure": "a measured one from the Crystallography Open Database"}, "values": {"unscreened_plasma_energy_of_free_electrons_eV": 3.89, "least_unscreened_plasma_energy_over_polarisations_eV": 3.58, "polarisation_of_plasmon_and_onset": "along b", "lowest_plasmon_eV": 13.87, "interband_onset_eV": null, "reflectance_percent": {"450 nm": 38, "550 nm": 44, "633 nm": 50, "650 nm": 51}, "permittivity_at_633_nm": {"ε1": 0.14, "ε2": 14}, "interband_ε2": {"0.5 eV": 32, "0.75 eV": 18, "1 eV": 18, "1.25 eV": 19, "1.5 eV": 17, "2 eV": 13, "3 eV": 10, "5 eV": 8.7}, "colour_CIELAB": {"L*": 72, "a*": 4, "b*": 8, "C*": 8}, "sunlight_absorbed_by_an_opaque_piece_percent": 50, "daylight_through_a_10_nm_film_percent": 36, "width_of_hyperbolic_range_eV": 0.0, "absorption_of_a_small_sphere_in_water_um2_per_um3": {"400 to 700 nm": 18, "700 to 1350 nm": 7.4}, "mean_interband_ε2_from_800_to_2500_nm": 19}, "ground_state": {"method": "r²SCAN", "program": "our DFT code", "energy_above_hull_meV_per_atom": 10, "magnetic_order_without_4f_moments": "none"}, "notes_on_the_results": {"notes": ["The free electrons' plasma energy is 3.89 eV (3.7 along a, 4.4 along b and 3.6 along c). The plasmon is given for light polarised along b, where the crystal conducts best. That polarisation's ε₁ first rises through zero at 1.29 eV, but with an ε₂ of 11 that is too damped to count as a plasmon. The lowest zero that is sharp, or has little loss, is the plasmon at 13.87 eV.", "For light polarised along b, the ε₂ of the transitions between bands is already over 1 at 0.3 eV, the lowest energy that is looked at, so no onset is given. A clear window, in which it stays under 1 just above the plasmon, is looked for only where the plasmon lies under 5 eV.", "At 633 nm, by axis, ε is −7.2 + 13i along a, 1.3 + 13i along b and 6.4 + 17i along c. Depending on the polarisation, it reflects 60% along a, 44% along b and 46% along c, a contrast of 16 points.", "The absorption of a small sphere of it in water has no strong, clear peak between 0.5 and 5 eV, but rises to 58 μm² per μm³ by 5 eV. The sphere's plasmon needs ε₁ near −3.5 and a small ε₂.", "From 0.76 eV to 2.45 eV, ε₁ is negative for one polarisation and positive for another, and that is the widest of several such stretches. But to count as hyperbolic it has to be larger in size than ε₂ in both, and no such range is 0.05 eV wide. Within that stretch it comes nearest at 0.96 eV, where ε is 16 + 23i along a, −12 + 15i along b and −6.3 + 17i along c.", "The remaining notes are on the crystal's structure and ground state.", "The crystal lies 10 meV per atom above another structure of this formula, one built by analogy with a form of HoPtSn, in space group P-62m."]}, "run_times": {"this_property": ["Our DFT code, r²SCAN single point with independent-particle optics (12 atoms, 224 k-points, 112-point k-mesh for the optics, 202 bands, k·p interpolation between the k-points): 2.0 min on 4 vCPUs (AMD EPYC)."]}}